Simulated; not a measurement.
{"formula": "Ta5Si3", "space_group": "I4/mcm", "property": "formation and cohesive energy", "units": {"formation energy": "eV per atom", "cohesive energy": "eV per atom"}, "notes": ["The measured volume is a single paper's, mostly at room temperature, and other papers' can differ from it by 1 or 2%.", "These energies are for 0 K, without zero-point motion, and without spin–orbit coupling unless their method names it.", "The starting structure is a measured one from the Crystallography Open Database, with 16 atoms in the primitive cell.", "A method without structure_from relaxed the crystal itself. Its time sums all of its runs on this crystal, with any search of magnetic orders. A method with structure_from starts from that ground state, whose runs its time leaves out, and so does one with relaxed_again_from, which then relaxes the crystal by its own method. Runs on elements and free atoms, which many crystals share, are mostly left out too. Machines differ, so like runs' times can differ severalfold. K-points are counted before symmetry."], "calculated": {"learned potentials": [{"method": "MACE-MPA-0 (a learned potential that was trained on PBE), at its own relaxed structure and not DFT's", "program": "UPET 0.3.1; MACE 0.3.16; ASE 3.30", "values": {"formation energy": -0.62}, "vCPU_hours": 0.23, "longest_run": "The learned potentials MACE-MPA-0, PET-MAD, PET-OMat and PET-OMATPES, relaxation in each (16 atoms): 40 s on 4 vCPUs (AMD EPYC)", "time_is_shared_with": ["PET-MAD", "PET-OMATPES", "PET-OMat"]}, {"method": "PET-MAD (a learned potential that was trained on r²SCAN), at its own relaxed structure and not DFT's", "program": "UPET 0.3.1; MACE 0.3.16; ASE 3.30", "values": {"formation energy": -0.665}, "vCPU_hours": 0.23, "longest_run": "The learned potentials MACE-MPA-0, PET-MAD, PET-OMat and PET-OMATPES, relaxation in each (16 atoms): 40 s on 4 vCPUs (AMD EPYC)", "time_is_shared_with": ["PET-OMATPES", "PET-OMat", "MACE-MPA-0"]}, {"method": "PET-OMat (a learned potential that was trained on PBE), at its own relaxed structure and not DFT's", "program": "UPET 0.3.1; MACE 0.3.16; ASE 3.30", "values": {"formation energy": -0.609}, "vCPU_hours": 0.23, "longest_run": "The learned potentials MACE-MPA-0, PET-MAD, PET-OMat and PET-OMATPES, relaxation in each (16 atoms): 40 s on 4 vCPUs (AMD EPYC)", "time_is_shared_with": ["PET-MAD", "PET-OMATPES", "MACE-MPA-0"]}, {"method": "PET-OMATPES (a learned potential that was trained on r²SCAN), at its own relaxed structure and not DFT's", "program": "UPET 0.3.1; MACE 0.3.16; ASE 3.30", "values": {"formation energy": -0.655}, "vCPU_hours": 0.23, "longest_run": "The learned potentials MACE-MPA-0, PET-MAD, PET-OMat and PET-OMATPES, relaxation in each (16 atoms): 40 s on 4 vCPUs (AMD EPYC)", "time_is_shared_with": ["PET-MAD", "PET-OMat", "MACE-MPA-0"]}], "the local density approximation": [{"method": "LDA", "program": "our DFT code", "notes": ["Its PAW files were made for PBE, and in tests two programs' LDA formation energies typically differed by 0.01 eV per atom, and by 0.02 in oxides."], "values": {"formation energy": -0.657}, "volume_above_measured_percent": -2.8, "vCPU_hours": 0.17, "longest_run": "Our DFT code, LDA single point (16 atoms, 432 k-points): 23 s on 4 vCPUs (Intel Xeon)"}], "GGAs": [{"method": "AM05", "program": "VASP 6.6.1", "values": {"formation energy": -0.703}, "volume_above_measured_percent": -1.3}, {"method": "BLYP", "program": "our DFT code", "values": {"formation energy": -0.397}, "volume_above_measured_percent": 5.2, "vCPU_hours": 0.22, "longest_run": "Our DFT code, BLYP single point (16 atoms, 392 k-points): 35 s on 4 vCPUs (Intel Xeon)"}, {"method": "PBE", "program": "VASP 6.6.1", "values": {"formation energy": -0.615}, "volume_above_measured_percent": 1.7}, {"method": "PBE", "program": "our DFT code", "values": {"formation energy": -0.617}, "volume_above_measured_percent": 1.7, "vCPU_hours": 0.19, "longest_run": "Our DFT code, PBE single point (16 atoms, 432 k-points): 30 s on 4 vCPUs (Intel Xeon)"}, {"method": "PBEsol", "program": "our DFT code", "values": {"formation energy": -0.671}, "volume_above_measured_percent": -0.9, "vCPU_hours": 0.21, "longest_run": "Our DFT code, PBEsol single point (16 atoms, 432 k-points): 35 s on 4 vCPUs (Intel Xeon)"}, {"method": "PBEsol", "program": "VASP 6.6.1", "values": {"formation energy": -0.669}, "volume_above_measured_percent": -0.9}, {"method": "revPBE", "program": "our DFT code", "values": {"formation energy": -0.605}, "volume_above_measured_percent": 2.8, "vCPU_hours": 0.18, "longest_run": "Our DFT code, revPBE relaxation (16 atoms, 144 k-points, 6 steps): 29 s on 4 vCPUs (Intel Xeon)"}, {"method": "RPBE", "program": "our DFT code", "values": {"formation energy": -0.6}, "volume_above_measured_percent": 3.2, "vCPU_hours": 0.17, "longest_run": "Our DFT code, RPBE single point (16 atoms, 392 k-points): 31 s on 4 vCPUs (Intel Xeon)"}], "GGAs with dispersion forces": [{"method": "BEEF-vdW", "program": "VASP 6.6.1", "values": {"formation energy": -0.613}, "volume_above_measured_percent": 1.5}, {"method": "optB86b-vdW", "program": "VASP 6.6.1", "values": {"formation energy": -0.596}, "volume_above_measured_percent": 0.5}, {"method": "optB88-vdW", "program": "VASP 6.6.1", "values": {"formation energy": -0.518}, "volume_above_measured_percent": 1.7}, {"method": "PBE+D3", "program": "our DFT code", "values": {"formation energy": -0.695}, "volume_above_measured_percent": -1.2, "vCPU_hours": 0.18, "longest_run": "Our DFT code, PBE+D3 single point (16 atoms, 432 k-points): 30 s on 4 vCPUs (Intel Xeon)"}, {"method": "rev-vdW-DF2", "program": "VASP 6.6.1", "values": {"formation energy": -0.591}, "volume_above_measured_percent": 0.6}, {"method": "revPBE+D3", "program": "our DFT code", "values": {"formation energy": -0.758}, "volume_above_measured_percent": -2.6, "vCPU_hours": 0.21, "longest_run": "Our DFT code, revPBE+D3 single point (16 atoms, 432 k-points): 35 s on 4 vCPUs (Intel Xeon)"}, {"method": "rVV10", "program": "VASP 6.6.1", "values": {"formation energy": -0.529}, "volume_above_measured_percent": 2.9}, {"method": "vdW-DF-cx", "program": "VASP 6.6.1", "values": {"formation energy": -0.631}, "volume_above_measured_percent": -0.3}, {"method": "vdW-DF2", "program": "VASP 6.6.1", "values": {"formation energy": -0.346}, "volume_above_measured_percent": 6.5}, {"method": "vdW-DF3-opt2", "program": "VASP 6.6.1", "values": {"formation energy": -0.596}, "volume_above_measured_percent": 0.3}, {"method": "BEEF-vdW, with its ensemble's spread", "program": "VASP 6.6.1", "relaxed_again_from": "r²SCAN", "uncertainty_of_the_calculation": {"formation energy": 0.18}, "values": {"formation energy": -0.613}}], "meta-GGAs": [{"method": "MS2", "program": "VASP 6.6.1", "values": {"formation energy": -0.542}, "volume_above_measured_percent": -1.1}, {"method": "OFR2", "program": "VASP 6.6.1", "notes": ["In our tests this functional took one or more elements, which it isn't run on, to energies that seem too low by over 0.1 eV per atom. A compound could do the same."], "values": {"formation energy": -0.604}, "volume_above_measured_percent": -0.8}, {"method": "revTPSS", "program": "VASP 6.6.1", "notes": ["In our tests this functional took one or more elements, which it isn't run on, to energies that seem too low by over 0.1 eV per atom. A compound could do the same."], "values": {"formation energy": -0.714}, "volume_above_measured_percent": -1.1}, {"method": "r²SCAN", "program": "our DFT code", "values": {"formation energy": -0.669, "cohesive energy": 7.39}, "volume_above_measured_percent": 0.2, "vCPU_hours": 0.26, "longest_run": "Our DFT code, r²SCAN single point (16 atoms, 147 k-points, spin-polarised, light settings): 16 s on 4 vCPUs (AMD EPYC)"}, {"method": "r²SCAN", "program": "VASP 6.6.1", "values": {"formation energy": -0.662, "cohesive energy": 7.35}, "volume_above_measured_percent": 0.1}, {"method": "r²SCAN", "program": "ABINIT 10.8.3", "values": {"formation energy": -0.664}, "volume_above_measured_percent": 0.3}, {"method": "r²SCAN+D3", "program": "our DFT code", "values": {"formation energy": -0.707}, "volume_above_measured_percent": -1.1, "vCPU_hours": 0.23, "longest_run": "Our DFT code, r²SCAN+D3 single point (16 atoms, 432 k-points): 25 s on 4 vCPUs (Intel Xeon)"}, {"method": "r²SCAN+D4", "program": "our DFT code", "values": {"formation energy": -0.685}, "volume_above_measured_percent": -0.3, "vCPU_hours": 0.22, "longest_run": "Our DFT code, r²SCAN+D4 single point (16 atoms, 36 k-points, spin-polarised): 18 s on 4 vCPUs (Intel Xeon)"}, {"method": "r²SCAN+rVV10", "program": "our DFT code", "values": {"formation energy": -0.682, "cohesive energy": 7.7}, "volume_above_measured_percent": -0.4, "vCPU_hours": 0.23, "longest_run": "Our DFT code, r²SCAN+rVV10 single point (16 atoms, 36 k-points, spin-polarised): 18 s on 4 vCPUs (Intel Xeon)"}, {"method": "r²SCAN-L", "program": "VASP 6.6.1", "notes": ["In our tests this functional took one or more elements, which it isn't run on, to energies that seem too low by over 0.1 eV per atom. A compound could do the same."], "values": {"formation energy": -0.566}, "volume_above_measured_percent": 0.7}, {"method": "SCAN", "program": "VASP 6.6.1", "values": {"formation energy": -0.586}, "volume_above_measured_percent": -1.2}, {"method": "r²SCAN+rVV10, corrected for spin–orbit coupling", "program": "our DFT code", "structure_from": "r²SCAN+rVV10", "spin_orbit_shift_from": {"formation energy": "r²SCAN+rVV10+SOC in our DFT code", "cohesive energy": "r²SCAN+rVV10+SOC in our DFT code"}, "values": {"formation energy": -0.691, "cohesive energy": 7.43}, "vCPU_hours": 0.062, "longest_run": "Our DFT code, r²SCAN+rVV10+SOC single point with density of states (16 atoms, 75 k-points, 600-point k-mesh for the density of states): 14 s on 16 vCPUs (AMD EPYC)"}, {"method": "r²SCAN, corrected for spin–orbit coupling", "program": "our DFT code", "structure_from": "r²SCAN", "spin_orbit_shift_from": {"formation energy": "r²SCAN+SOC in our DFT code", "cohesive energy": "r²SCAN+SOC in our DFT code"}, "values": {"formation energy": -0.678, "cohesive energy": 7.12}, "vCPU_hours": 0.076, "longest_run": "Our DFT code, r²SCAN+SOC single point with density of states (16 atoms, 75 k-points, 600-point k-mesh for the density of states): 17 s on 16 vCPUs (AMD EPYC)"}], "hybrid functionals": [{"method": "B3LYP", "program": "our DFT code", "values": {"formation energy": -0.533}, "volume_above_measured_percent": 2.7, "vCPU_hours": 4.2, "longest_run": "Our DFT code, B3LYP relaxation (16 atoms, 75 k-points, 7 steps): 5.5 min on 16 vCPUs (AMD EPYC)"}, {"method": "HSE06", "program": "our DFT code", "values": {"formation energy": -0.74}, "volume_above_measured_percent": 0.0, "vCPU_hours": 2.9, "longest_run": "Our DFT code, HSE06 single point (16 atoms, 75 k-points, spin-polarised): 3.1 min on 16 vCPUs (AMD EPYC)"}, {"method": "HSE06", "program": "VASP 6.6.1", "values": {"formation energy": -0.732}, "volume_above_measured_percent": -0.7}, {"method": "HSE06+D3", "program": "our DFT code", "values": {"formation energy": -0.837}, "volume_above_measured_percent": -3.9, "vCPU_hours": 2.7, "longest_run": "Our DFT code, HSE06+D3 relaxation (16 atoms, 75 k-points, 6 steps): 4.1 min on 16 vCPUs (AMD EPYC)"}, {"method": "HSEsol", "program": "our DFT code", "values": {"formation energy": -0.77}, "volume_above_measured_percent": -1.7, "vCPU_hours": 3.3, "longest_run": "Our DFT code, HSEsol single point (16 atoms, 75 k-points, spin-polarised): 4.2 min on 16 vCPUs (Intel Xeon)"}, {"method": "PBE0", "program": "our DFT code", "values": {"formation energy": -0.767}, "volume_above_measured_percent": -0.1, "vCPU_hours": 3.1, "longest_run": "Our DFT code, PBE0 relaxation (16 atoms, 75 k-points, 4 steps): 3.5 min on 16 vCPUs (AMD EPYC)"}, {"method": "r²SCAN0", "program": "our DFT code", "values": {"formation energy": -0.807}, "volume_above_measured_percent": -0.9, "vCPU_hours": 5.0, "longest_run": "Our DFT code, r²SCAN0 relaxation (16 atoms, 75 k-points, 6 steps): 9.1 min on 16 vCPUs (Intel Xeon)"}, {"method": "r²SCANh", "program": "our DFT code", "values": {"formation energy": -0.726}, "volume_above_measured_percent": -0.3, "vCPU_hours": 3.4, "longest_run": "Our DFT code, r²SCANh relaxation (16 atoms, 75 k-points, 6 steps): 5.2 min on 16 vCPUs (Intel Xeon)"}, {"method": "HSE06, corrected for spin–orbit coupling", "program": "our DFT code", "structure_from": "HSE06", "spin_orbit_shift_from": {"formation energy": "r²SCAN+SOC in our DFT code"}, "values": {"formation energy": -0.748}, "vCPU_hours": 0.25, "longest_run": "Our DFT code, r²SCAN+SOC single point with density of states (16 atoms, 75 k-points, 600-point k-mesh for the density of states): 57 s on 16 vCPUs (Intel Xeon)"}], "the RPA": [{"method": "RPA", "program": "VASP 6.6.1", "structure_from": "r²SCAN", "uncertainty_of_the_calculation": {"formation energy": 0.03, "cohesive energy": 0.17}, "notes": ["The RPA's orbitals, r²SCAN's and not PBEsol's, were chosen here partly because they matched measured energies and volumes slightly better, in tests that may have included this crystal."], "values": {"formation energy": -0.6, "cohesive energy": 7.32}}]}, "without_a_value": [{"methods": ["LAK in VASP"], "why": "It gave no result. The electrons did not reach self-consistency."}, {"methods": ["AFQMC on cohesion, on r²SCAN in our DFT code"], "why": "Our set-up doesn't run it: AFQMC isn't set up for Ta, for want of an atomic dataset with which its Hartree–Fock and RPA parts are known to be sound."}, {"methods": ["diffusion Monte Carlo on cohesion, on r²SCAN in our DFT code"], "why": "Our set-up doesn't run it: As it's set up here, diffusion Monte Carlo takes only an insulator without moments, and this crystal isn't one."}]}